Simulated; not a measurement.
{"formula": "Ba2SrAg2", "space_group": "P4/mbm", "property": "orbital make-up of the electronic states", "method": {"name": "r²SCAN, with Löwdin's projections of the states", "program": "our DFT code", "known_error": "In our tests on 61 crystals, our DFT code and VASP agreed within 0.05 eV on a centre and 1 point on a share nine times in ten, but another choice of orbitals often changes a share by 10 to 60% of itself, and typically moves a centre by 0.1 eV, or by 0.3 for an early metal's d and 0.7 for a metal's p."}, "notes": ["Our DFT code projects the states on free atoms' orbitals, made orthogonal by Löwdin's method, and our own script averages over energy, so counts and shares are approximate.", "A shell's centre is the mean energy of the middle 80% of its filled states, over all its element's atoms, and its marks are the means around their 10% and 90% points. Its count includes its share of the bonds, so a formally empty shell has one too.", "Energies are from the Fermi level, and states are counted down to −12 eV, or −17 for Ba 5p. A shell may have gaps between its marks, so its centre is a mean and needn't be a level. Weight in a distant band can pull a mark far out, and the centre too.", "Densities of states are of both spins, and are converged to about 5%, except beside narrow peaks and in dips. Those at the Fermi level are averaged over about 0.1 eV, so beside a steep edge they take in its tail.", "The rest of the states lies in shells that aren't named, such as most elements' outer s, or in no orbital, as between the atoms. Most metals' empty p shells aren't projected on, so their neighbours' counts and shares take in part of that weight.", "The empty d shells of Ba and Sr are projected on for the shares, and not for the counts.", "The d shells of Ba and Sr are wide enough to take in part of the neighbours' states, so their weight at the Fermi level can be too high.", "These states are calculated without spin–orbit coupling, which would split Ba 5p."], "structure": {"cell": {"a": 8.908, "c": 4.856}, "sites": [["Ba", "4g", 0.168, 0.668, 0], ["Sr", "2b", 0, 0, 0.5], ["Ag", "4h", 0.3814, 0.8814, 0.5]], "relaxed_in": "r²SCAN", "starting_structure": "a calculated one from the Open Quantum Materials Database"}, "values": {"filled_shells": {"Ba 5p": {"electrons_per_atom": 6.0, "centre_eV": -14.48, "lower_mark_eV": -14.6, "upper_mark_eV": -14.4}, "Ag 4d": {"electrons_per_atom": 9.9, "centre_eV": -4.95, "lower_mark_eV": -5.3, "upper_mark_eV": -4.7}}, "states_at_the_fermi_level_per_eV_per_atom": 0.64, "mean_states_per_eV_per_atom_in_ranges_from_the_fermi_level": {"−1.5 to 0 eV": 0.52, "−0.3 to 0 eV": 0.68, "0 to 0.3 eV": 0.69, "0 to 1.5 eV": 1.29}, "shares_at_the_fermi_level_percent": {"Ba 5d": 45, "Sr 4d": 23, "Ag 4d": 1, "the rest": 31}, "states_at_the_fermi_level_per_eV_per_atom_of_its_element": {"Ba 5d": 0.72, "Sr 4d": 0.73, "Ag 4d": 0.022}}, "ground_state": {"method": "r²SCAN", "program": "our DFT code", "energy_above_hull_meV_per_atom": 7, "magnetic_order": "none"}, "notes_on_the_results": {"notes": ["Within 1.5 eV of the Fermi level the density of states, per eV and atom and averaged over about 0.1 eV, is highest (2.18) at +0.65 eV. It stays above half of that from +0.38 to +1.03 eV. Within 1.5 eV of the Fermi level it is lowest (0.24) at −0.70 eV."]}, "run_times": {"this_property": ["Our DFT code, r²SCAN single point with density of states, 2 runs (10 atoms, 128 k-points, 896-point k-mesh for the density of states): 37 to 41 s each on 16 vCPUs (AMD EPYC).", "Of these, the runs added for the analysis of the shells (methods run: r²SCAN) used 11 vCPU-minutes.", "Of these, the runs added for the analysis of the Fermi level (methods run: r²SCAN) used 9.9 vCPU-minutes.", "A calculation may also rest on runs that weren't added for it."]}}